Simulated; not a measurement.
{"formula": "HfZr3Sb4", "space_group": "P3m1", "property": "Bader charges", "method": {"name": "r²SCAN, with Bader's analysis of the density", "program": "our DFT code", "known_error": "In our tests on over 100 crystals, our DFT code's and VASP's mean charges of an element differed by 0.01 e in the median, and by about 0.3 e at most, in perchlorates, where our DFT code's match a calculation with all the electrons."}, "notes": ["Sites are numbered by element in the order of the structure's list, and are given only where an element's atoms differ by 0.05 e or more.", "A Bader charge is not an oxidation state: in a salt it's usually smaller, and in an alloy it also counts how the atoms share the space.", "Our own script averages the atoms' charges, and gives any maximum of the density on a bond between two like atoms of a non-metal or metalloid to those atoms.", "Electrons between the atoms, as in an electride, count as an atom's unless the density has a maximum there.", "The values leave out spin–orbit coupling."], "caution": "The crystal's structure or ground state is in some doubt; see the notes after the results.", "structure": {"cell": {"a": 4.118, "c": 13.523}, "sites": [["Hf", "1a", 0, 0, 0], ["Zr", "1a", 0, 0, 0.2616], ["Zr", "1b", "1/3", "2/3", 0.4985], ["Zr", "1b", "1/3", "2/3", 0.7636], ["Sb", "1a", 0, 0, 0.6314], ["Sb", "1b", "1/3", "2/3", 0.1286], ["Sb", "1c", "2/3", "1/3", 0.3802], ["Sb", "1c", "2/3", "1/3", 0.8839]], "relaxed_in": "r²SCAN", "starting_structure": "a calculated one from the Open Quantum Materials Database"}, "values": {"mean_charges_e": {"Hf": 1.5, "Zr": 1.46, "Sb": -1.47}, "charges_of_unlike_sites_e": {"Sb1": -1.36, "Sb2": -1.36, "Sb3": -1.57, "Sb4": -1.58}, "mean_basin_volumes_Å3": {"Hf": 16.2, "Zr": 16.3, "Sb": 33.3}}, "ground_state": {"method": "r²SCAN", "program": "our DFT code", "energy_above_hull_meV_per_atom": 40, "magnetic_order": "none"}, "notes_on_the_results": {"notes": ["The remaining notes are on the crystal's structure and ground state.", "Another structure of this formula, one built by analogy with a form of Zr₃TiSb₄, in space group R3, lies 24 meV per atom below the crystal."]}, "run_times": {"this_property": ["Our DFT code, r²SCAN single point with Bader charges (8 atoms, 576 k-points): 58 s on 4 vCPUs (Intel Xeon)."]}}